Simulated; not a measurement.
{"formula": "BaAu2", "space_group": "P6/mmm", "property": "electron–phonon coupling and superconductivity", "method": {"name": "Harmonic phonons and their coupling to the electrons by linear response in PBEsol, with spin–orbit coupling, and then the isotropic Eliashberg equations, with an assumed μ* of 0.13, the conventional value (arXiv:cond-mat/9604124), which we take at the phonons' root mean square energy", "program": "dft", "known_error": "In our tests on 11 heavy superconductors it gave 0.4 to 3.4 times the measured transition temperatures, and typically 0.8 times."}, "notes": ["The mesh of phonons stands for a supercell 12 Å wide. The electrons' smearing of 0.4 eV, with which the phonons were calculated, can hide a weak charge-density wave. For the sums over the Fermi surface, the phonons and their coupling were interpolated onto a much denser mesh.", "A transition temperature of zero means that none was found down to 0.1 K.", "It's in PBEsol since we don't run r²SCAN's linear response with spin–orbit coupling."], "caution": "Some of these results are doubtful; see the notes after them.", "structure": {"cell": {"a": 4.841, "c": 4.196}, "sites": [["Ba", "1a", 0, 0, 0], ["Au", "2d", "1/3", "2/3", 0.5]], "relaxed_in": "r²SCAN", "starting_structure": "a measured one from the Crystallography Open Database"}, "values": {"electron_phonon_coupling_lambda": 0.3, "lambda_by_the_element_that_moves": {"Ba": 0.07, "Au": 0.23}, "three_lowest_branches_share_of_lambda_percent": 60, "most_strongly_coupled_share_of_the_zone_that_gives_half_of_lambda_percent": 38, "superconducting_temperature_K": 0.0, "superconducting_temperature_at_other_mu_star_K": {"0.10": 0, "0.16": 0}, "superconducting_temperature_anisotropic_K": 0.0, "sommerfeld_coefficient_with_phonon_enhancement_mJ_per_K2_per_mol_of_formula_units": 3.1, "states_of_both_spins_at_fermi_level_per_eV_per_atom": 0.34, "plasma_energy_eV": 4.2, "root_mean_square_fermi_speed_1e6_m_per_s": 0.73, "coupling_weighted_logarithmic_mean_phonon_energy_meV": 6.1, "coupling_weighted_root_mean_square_phonon_energy_meV": 7.7, "lambda_times_mean_square_phonon_energy_meV2": 18, "phonon_energy_below_which_half_of_lambda_lies_meV": 5.6, "highest_phonon_energy_meV": 16}, "ground_state": {"method": "r²SCAN", "program": "dft", "energy_above_hull_meV_per_atom": 0, "magnetic_order": "none"}, "notes_on_the_results": {"notes": ["The values aren't for the structure given, but for the one to which it relaxes again in PBEsol without spin–orbit coupling, where its volume is 4.3% smaller.", "With an eighth of the points on the mesh for the Fermi surface, λ comes out within 1%. The full mesh's density of states is within 3% of the converged one. The phonons' own mesh wasn't refined. The phonons were calculated directly at none of the wavevectors that would double the primitive cell, so an instability there could be missed."]}, "run_times": {"this_property": ["PBEsol single point (3 atoms, 150 k-points): 7 s on 4 vCPUs (Intel Xeon).", "PBEsol relaxation, 2 runs (3 atoms): 16 s (576 k-points, 6 steps) and 31 s (3,136 k-points, 5 steps) on 4 vCPUs (Intel Xeon).", "PBEsol+SOC DFPT electron–phonon coupling with its ground state, Boltzmann resistivity and Eliashberg equations (3 atoms, 9×9×9 k-mesh, 3×3×3 q-mesh, 24×24×24 fine k- and q-mesh): 8.1 min on 60 vCPUs (Intel Xeon).", "Together these used 8.1 vCPU-hours."]}}